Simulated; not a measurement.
{"formula": "RbCd(CO3)F", "space_group": "P-6m2", "property": "large polarons", "method": {"name": "r²SCAN, by Fröhlich's model and Feynman's solution of it, from the band masses, the Born charges and the vibrations at Γ", "program": "dft", "known_error": "In our tests on six simple semiconductors and halides, the electrons' coupling lay within 20% of the value that follows from measurements in five (listed by Devreese, arXiv:cond-mat/0004497) and was half of it in CuCl (whose measured phonon we took from memory), and holes, edges of d or f bands and compounds of Pb, Bi or Po weren't tested."}, "notes": ["Masses are in electron masses, at the polar phonons' energy from each band edge, and α is the Fröhlich coupling. The model leaves out short-range forces, which can trap a carrier whatever its α.", "The remaining notes are on the crystal's structure and ground state.", "The gap of an oxide of Zn, Cd, In or tetravalent Sn in r²SCAN is often half the real one."], "caution": "Some of these results are doubtful; see the notes after them.", "structure": {"cell": {"a": 5.086, "c": 4.561}, "sites": [["Rb", "1a", 0, 0, 0], ["Cd", "1d", "1/3", "2/3", 0.5], ["C", "1f", "2/3", "1/3", 0.5], ["O", "3k", 0.8122, 0.1878, 0.5], ["F", "1c", "1/3", "2/3", 0]], "relaxed_in": "r²SCAN", "starting_structure": "a calculated one from the Materials Cloud three-dimensional crystals database, as copied in the data set Massive Atomic Diversity"}, "values": {"electron_frohlich_coupling": null, "electron_polaron_binding_meV": null, "electron_polaron_mass_m_e": null, "hole_frohlich_coupling": null, "hole_polaron_binding_meV": null, "hole_polaron_mass_m_e": null, "mean_longitudinal_polar_phonon_meV": null}, "ground_state": {"method": "r²SCAN", "program": "dft", "energy_above_hull_meV_per_atom": 43, "magnetic_order": "none"}, "notes_on_the_results": {"notes": ["A vibration at Γ is imaginary, at 246i cm⁻¹, so the crystal would distort. That vibration's kinetic energy is 100% O.", "ε∞ is 2.71. What follows is for the undistorted crystal, and leaves out any vibration that stays imaginary with the long wave's own field. By the others, 1/ε∞ − 1/ε₀, as a mean over directions, is 0.263. The longitudinal polar modes that screen most lie between 23 and 88 meV. One mean stands for them only roughly. Of all this, only ε∞ counts as a value.", "Electrons, at Γ: the conductivity mass is 0.43, and α uses ⟨√m⟩² = 0.43. Summed over the polar modes, α is 3.43, and with a mean phonon of 38 meV the length √(ħ/2mω) is 15.3 Å. The polaron is bound by 136 meV, and its mass is 0.92. None of these numbers for the electrons counts as a value, since the crystal would distort.", "Holes, at A: the conductivity mass is 6.2, and α uses ⟨√m⟩² = 7.8. Summed over the polar modes, α is 14.25, and with a mean phonon of 38 meV the length √(ħ/2mω) is 3.6 Å. The polaron is bound by 922 meV, and its mass is 19000. With the band's anisotropy, the coupling is taken to add to the polaron's mass as α = 20.52 would in a round band. By direction and band, the masses run from about 3.8 to 67 or more, so one mass stands for them only roughly. The polaron's binding and mass are unsure, since so strongly coupled a carrier may well trap itself and hop, which a large polaron's model doesn't describe. None of these numbers for the holes counts as a value, since the crystal would distort.", "The remaining notes are on the crystal's structure and ground state.", "The crystal lies 43 meV per atom above another structure of this formula, a measured one (COD 4003214) in space group P-6c2."]}, "run_times": {"this_property": ["r²SCAN DFPT Γ-point phonons, permittivity and Born charges with their ground state (7 atoms, 162 k-points, further k-points of its own for the field's response): 60 s on 4 vCPUs (Intel Xeon).", "r²SCAN single point with band energies, 2 runs (7 atoms, 5×5×5 k-mesh, bands at 42 k-points): 7 s each on 4 vCPUs (Intel Xeon).", "Together these used 4.9 vCPU-minutes."]}}